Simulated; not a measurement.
{"material": "Ta₃B₄ on c-BN(001)", "family": "contacts to nitride semiconductors", "design": {"semiconductor": "c-BN", "face": "(001)", "contact": "Ta3B4"}, "name": "Ta₃B₄ on c-BN(001)", "semiconductor": "c-BN", "semiconductor_face": "(001)", "contact": "Ta3B4", "contact_structure": "relaxed from COD 1511517", "contact_space_group": "Immm", "spin": "none, so any magnetic order is left out", "terminating_element": null, "segregated_element": null, "method": "Periodic cells of alternating semiconductor and contact, each with two interfaces and its own orientation of the contact, which takes the strain. The learned potential PET-MAD chose each cell's endings and arrangement. Our DFT code then relaxed all but the semiconductor's middle in r²SCAN (PAW, 480 eV). A barrier joins r²SCAN's Fermi level to the bulk's HSE06 band edges through the electrostatic potential in that middle, with spin–orbit coupling in the valence edge. It and the interface energy are means of the cell's two interfaces. The interface energy is against the bulk semiconductor and the strained contact, whose strain energy is the learned potential's, at the chemical potentials given, which are in the middle of any range that is left free, and against the pure element for any added atoms. That with no reservoir has each cell at the potentials that favour it least, of those that the two crystals allow. A relaxation has settled once its forces are under 0.12 eV/Å and the next step promises under 0.03 eV, or once they are under 0.35 eV/Å and two steps have gained under 0.03 eV.", "check_against_measurements": {"summary": "This method failed its comparison with measurements on such contacts. Against published electron barriers of 13 contacts on GaN and AlN, it was 1.16 eV off (root mean square), though studies of n-type and p-type layers differ by more than that among themselves. Within one study, the difference between two contacts was 1.00 eV off, which is worse than the 0.42 eV of predicting none. AlGaN₂, BN, most compounds and interface energies are unchecked. That comparison came before the search was made to favour stoichiometric faces, and a rerun of most of its cases was still worse than predicting none. The calculated gaps of GaN and AlN are 3.15 and 5.61 eV, against a measured 3.43 (Liu et al., MRS Proceedings) and 6.02 (Physical Review B 82, 075208, 2010). So these values are this method's, and aren't known to be a real contact's.", "properties": {}}, "notes": ["with one cell, the barrier is that of the arrangement found, and another search could give a different one", "every interface is clean and at 0 K; the search lets the outer 3 to 4 Å of each crystal mix, which for a reactive metal can take up most or all of the contact, as that may be only 11 Å thick", "the search is short and can miss the lowest arrangement, and the barriers have no image lowering or band bending", "the k-mesh is shifted to leave out the zone's centre, so states at a band's very edge aren't sampled; a negative barrier means that the Fermi level lies in the band, and its size is rough", "VASP supplied the band edges' small steps from the k-mesh to the true extrema, and the spin–orbit shift", "in choosing the cells, any more or less N than a stoichiometric face has was priced at whichever end of the semiconductor's range of chemical potentials favours it least"], "electron_barrier_eV": 3.01, "hole_barrier_eV": 2.77, "hse06_band_gap_eV": 5.78, "interface_energy_J_per_m2": 4.56, "interface_energy_with_no_reservoir_J_per_m2": 5.41, "values_are": "means over the cells", "cells_without_a_result": 0, "barrier_standard_error_eV": 0.27, "barrier_standard_error_is": "from the 0.27 eV by which such a contact's cells usually scatter", "chemical_potentials_against_the_elements_eV": {"B": -0.72, "N": -1.92, "Ta": -0.96}, "cells": [{"contact_face": "(001)", "contact_strains_percent": [3.1, -1.7], "area_angstrom2": 52.2, "formula": "B114N75Ta35", "electron_barrier_eV": 3.01, "hole_barrier_eV": 2.77, "interface_energy_J_per_m2": 4.56, "rough_electron_barriers_at_the_semiconductors_upper_and_lower_faces_from_the_field_in_its_middle_eV": [2.8, 3.22], "k_mesh": [4, 4, 1], "largest_force_eV_per_angstrom": 0.273, "relaxation_settled": true, "thickest_mixed_layer_angstrom": 0.0, "contact_atoms": 75, "contact_atoms_over_3.6_angstrom_from_the_semiconductors": 48, "structure_from_the_learned_potential": {"lattice_angstrom": [[5.11, 5.11, 0.0], [-5.11, 5.11, 0.0], [-0.277, -4.082, 33.36]], "species": ["Ta", "Ta", "Ta", "Ta", "Ta", "B", "B", "B", "B", "B", "B", "B", "B", "B", "B", "Ta", "Ta", "Ta", "Ta", "Ta", "B", "N", "N", "N", "N", "N", "B", "B", "B", "B", "B", "B", "B", "B", "N", "N", "N", "N", "N", "N", "N", "N", "B", "B", "B", "B", "B", "B", "B", "B", "N", "N", "N", "N", "N", "N", "N", "N", "B", "B", "B", "B", "B", "B", "B", "B", "N", "N", "N", "N", "N", "N", "N", "N", "B", "B", "B", "B", "B", "B", "B", "B", "N", "N", "N", "N", "N", "N", "N", "N", "B", "B", "B", "B", "B", "B", "B", "B", "N", "N", "N", "N", "N", "N", "N", "N", "B", "B", "B", "B", "B", "B", "B", "B", "N", "N", "N", "N", "N", "N", "N", "N", "B", "B", "B", "B", "B", "B", "B", "B", "N", "N", "N", "N", "N", "N", "N", "N", "B", "B", "B", "B", "B", "B", "B", "B", "N", "N", "N", "N", "N", "N", "N", "N", "B", "B", "B", "B", "B", "B", "B", "B", "N", "N", "N", "N", "N", "N", "B", "Ta", "Ta", "Ta", "Ta", "Ta", "B", "B", "B", "B", "B", "B", "B", "B", "B", "B", "Ta", "Ta", "Ta", "Ta", "Ta", "Ta", "Ta", "Ta", "Ta", "Ta", "B", "B", "B", "B", "B", "B", "B", "B", "B", "B", "Ta", "Ta", "Ta", "Ta", "Ta", "B", "B", "B", "B", "B", "B", "B", "B", "B", "B", "Ta", "Ta", "Ta", "Ta", "Ta"], "cartesian_positions_angstrom": [[-1.347, 2.061, -12.244], [-3.421, 6.15, -12.23], [0.66, 8.164, -12.217], [-0.325, 5.141, -12.176], [2.705, 4.114, -12.18], [-2.384, 4.091, -11.526], [4.756, 5.141, -11.499], [0.682, 3.088, -11.455], [-1.389, 7.161, -11.461], [1.724, 6.162, -11.408], [2.273, 7.68, -10.594], [-1.961, 5.609, -10.582], [0.193, 1.563, -10.539], [-0.871, 8.754, -10.53], [1.241, 4.685, -10.35], [-3.969, 4.481, -9.698], [-0.849, 3.628, -9.646], [2.248, 2.578, -9.596], [3.351, 5.728, -9.548], [-0.044, 6.6, -9.476], [1.406, 4.764, -8.597], [1.164, 7.761, -8.135], [-1.167, 5.073, -8.095], [-1.332, 2.354, -8.088], [-1.337, 7.642, -8.085], [-3.712, 5.363, -7.997], [2.461, 7.65, -7.293], [2.455, 5.083, -7.232], [-2.459, 5.162, -7.228], [0.024, 5.069, -7.235], [-0.024, 7.73, -7.224], [-4.931, 5.173, -7.19], [-0.262, 2.505, -7.092], [-2.388, 7.649, -7.11], [2.507, 6.363, -6.342], [-2.548, 3.832, -6.334], [2.555, 3.828, -6.326], [-0.016, 8.994, -6.328], [0.013, 3.787, -6.32], [0.015, 6.387, -6.312], [-0.008, 1.278, -6.298], [-2.522, 6.403, -6.258], [-3.815, 3.843, -5.418], [1.277, 3.81, -5.401], [1.261, 6.383, -5.406], [3.79, 6.374, -5.406], [-1.304, 3.826, -5.4], [3.845, 3.86, -5.397], [-1.242, 6.391, -5.378], [-3.811, 6.391, -5.38], [-1.29, 2.541, -4.517], [1.278, 7.669, -4.518], [-3.829, 5.112, -4.509], [-1.258, 7.682, -4.505], [3.818, 5.117, -4.505], [1.272, 5.096, -4.51], [-1.274, 5.105, -4.503], [1.284, 2.552, -4.503], [5.113, 5.11, -3.604], [-0.002, 2.556, -3.604], [-2.561, 2.557, -3.61], [-2.554, 5.107, -3.602], [2.567, 2.558, -3.604], [2.547, 5.11, -3.597], [-0.0, 5.1, -3.601], [0.01, 7.675, -3.606], [0.0, 1.278, -2.71], [0.0, 3.832, -2.71], [-2.555, 3.832, -2.71], [-2.555, 6.387, -2.71], [2.555, 3.832, -2.71], [2.555, 6.387, -2.71], [0.0, 6.387, -2.71], [0.0, 8.942, -2.71], [-3.832, 3.832, -1.807], [1.278, 1.278, -1.807], [3.832, 6.387, -1.807], [-1.278, 3.832, -1.807], [-1.278, 6.387, -1.807], [3.832, 3.832, -1.807], [1.278, 3.832, -1.807], [1.278, 6.387, -1.807], [-3.832, 5.11, -0.903], [1.278, 2.555, -0.903], [-1.278, 2.555, -0.903], [-1.278, 5.11, -0.903], [-1.278, 7.665, -0.903], [3.832, 5.11, -0.903], [1.278, 5.11, -0.903], [1.278, 7.665, -0.903], [-2.555, 2.555, 0.0], [-2.555, 5.11, 0.0], [5.11, 5.11, 0.0], [0.0, 2.555, 0.0], [0.0, 5.11, 0.0], [0.0, 7.665, 0.0], [2.555, 2.555, 0.0], [2.555, 5.11, 0.0], [-2.555, 3.832, 0.903], [-2.555, 6.387, 0.903], [0.0, 1.278, 0.903], [0.0, 3.832, 0.903], [0.0, 6.387, 0.903], [0.0, 8.942, 0.903], [2.555, 3.832, 0.903], [2.555, 6.387, 0.903], [3.832, 6.387, 1.807], [-1.278, 3.832, 1.807], [-3.832, 3.832, 1.807], [1.278, 1.278, 1.807], [1.278, 3.832, 1.807], [1.278, 6.387, 1.807], [-1.278, 6.387, 1.807], [3.832, 3.832, 1.807], [-1.278, 2.555, 2.71], [-1.278, 5.11, 2.71], [-3.832, 5.11, 2.71], [1.278, 2.555, 2.71], [1.278, 5.11, 2.71], [1.278, 7.665, 2.71], [-1.278, 7.665, 2.71], [3.832, 5.11, 2.71], [5.104, 5.108, 3.608], [0.002, 2.553, 3.601], [2.552, 7.675, 3.605], [-2.552, 5.116, 3.608], [2.56, 2.54, 3.611], [2.555, 5.107, 3.608], [0.004, 5.115, 3.609], [-0.001, 7.664, 3.607], [2.556, 6.396, 4.51], [-0.007, 1.275, 4.501], [0.011, 3.826, 4.517], [-2.562, 3.843, 4.517], [2.551, 3.819, 4.52], [0.005, 6.402, 4.518], [-2.544, 6.377, 4.516], [-0.011, 8.934, 4.531], [-1.266, 3.864, 5.378], [-1.276, 1.283, 5.382], [-3.835, 6.366, 5.382], [1.277, 6.405, 5.392], [1.285, 3.797, 5.407], [-3.851, 3.858, 5.411], [-1.261, 6.393, 5.417], [-1.292, 8.913, 5.423], [-1.274, 2.562, 6.3], [1.281, 5.124, 6.295], [-1.242, 5.116, 6.302], [3.831, 5.112, 6.31], [1.275, 2.481, 6.304], [-3.842, 5.133, 6.315], [1.283, 7.65, 6.352], [-1.303, 7.659, 6.377], [-2.541, 2.889, 7.018], [2.553, 5.111, 7.051], [-2.525, 5.205, 7.205], [0.003, 2.51, 7.227], [-2.593, 7.355, 7.254], [0.004, 5.111, 7.27], [-5.089, 5.116, 7.313], [-0.038, 7.67, 7.364], [-2.481, 3.906, 8.0], [-0.115, 1.287, 8.12], [0.309, 3.763, 8.108], [-0.121, 6.357, 8.15], [0.022, 8.967, 8.18], [2.481, 4.954, 8.449], [1.836, 3.551, 8.591], [-2.055, 6.668, 9.599], [4.064, 4.661, 9.768], [-3.276, 3.639, 9.775], [-0.127, 2.477, 9.788], [0.908, 5.657, 9.797], [1.941, 3.525, 10.584], [2.929, 6.73, 10.657], [-1.141, 4.646, 10.66], [-4.145, 5.621, 10.662], [-0.128, 7.677, 10.7], [1.439, 2.05, 11.572], [2.453, 5.129, 11.603], [-1.656, 3.1, 11.618], [-0.64, 6.163, 11.63], [0.398, 9.21, 11.683], [0.408, 4.109, 12.332], [-1.656, 8.195, 12.346], [-2.658, 5.136, 12.355], [-0.623, 1.039, 12.36], [1.417, 7.173, 12.375], [2.443, 5.132, 14.164], [-1.641, 3.091, 14.174], [0.399, 9.223, 14.177], [-0.622, 6.155, 14.174], [1.421, 2.07, 14.167], [0.4, 4.111, 14.886], [1.422, 7.176, 14.893], [-1.646, 8.2, 14.888], [-2.667, 5.133, 14.891], [-0.622, 1.046, 14.891], [0.912, 5.64, 15.864], [-3.176, 3.599, 15.868], [3.974, 4.622, 15.865], [-2.158, 6.665, 15.865], [-0.109, 2.577, 15.866], [-0.111, 7.689, 16.752], [-4.198, 5.646, 16.753], [2.956, 6.666, 16.751], [1.933, 3.598, 16.751], [-1.133, 4.621, 16.752], [0.909, 5.642, 17.633], [-3.178, 3.601, 17.638], [3.979, 4.624, 17.636], [-2.159, 6.664, 17.636], [-0.112, 2.577, 17.64], [1.42, 7.177, 18.609], [-2.668, 5.133, 18.62], [-0.623, 1.047, 18.621], [-1.645, 8.2, 18.607], [0.399, 4.11, 18.615], [-0.626, 6.15, 19.325], [0.403, 9.231, 19.334], [2.444, 5.133, 19.321], [1.423, 2.066, 19.334], [-1.647, 3.09, 19.333]]}, "structure_relaxed_in_r2scan": {"lattice_angstrom": [[5.11, 5.11, 0.0], [-5.11, 5.11, 0.0], [-0.256, -4.032, 33.394]], "species": ["Ta", "Ta", "Ta", "Ta", "Ta", "B", "B", "B", "B", "B", "B", "B", "B", "B", "B", "Ta", "Ta", "Ta", "Ta", "Ta", "B", "N", "N", "N", "N", "N", "B", "B", "B", "B", "B", "B", "B", "B", "N", "N", "N", "N", "N", "N", "N", "N", "B", "B", "B", "B", "B", "B", "B", "B", "N", "N", "N", "N", "N", "N", "N", "N", "B", "B", "B", "B", "B", "B", "B", "B", "N", "N", "N", "N", "N", "N", "N", "N", "B", "B", "B", "B", "B", "B", "B", "B", "N", "N", "N", "N", "N", "N", "N", "N", "B", "B", "B", "B", "B", "B", "B", "B", "N", "N", "N", "N", "N", "N", "N", "N", "B", "B", "B", "B", "B", "B", "B", "B", "N", "N", "N", "N", "N", "N", "N", "N", "B", "B", "B", "B", "B", "B", "B", "B", "N", "N", "N", "N", "N", "N", "N", "N", "B", "B", "B", "B", "B", "B", "B", "B", "N", "N", "N", "N", "N", "N", "N", "N", "B", "B", "B", "B", "B", "B", "B", "B", "N", "N", "N", "N", "N", "N", "B", "Ta", "Ta", "Ta", "Ta", "Ta", "B", "B", "B", "B", "B", "B", "B", "B", "B", "B", "Ta", "Ta", "Ta", "Ta", "Ta", "Ta", "Ta", "Ta", "Ta", "Ta", "B", "B", "B", "B", "B", "B", "B", "B", "B", "B", "Ta", "Ta", "Ta", "Ta", "Ta", "B", "B", "B", "B", "B", "B", "B", "B", "B", "B", "Ta", "Ta", "Ta", "Ta", "Ta"], "cartesian_positions_angstrom": [[-1.382, 2.046, -12.233], [-3.454, 6.137, -12.222], [0.635, 8.159, -12.224], [-0.361, 5.142, -12.182], [2.686, 4.108, -12.203], [-2.424, 4.078, -11.547], [4.728, 5.123, -11.507], [0.655, 3.073, -11.468], [-1.421, 7.15, -11.468], [1.701, 6.162, -11.411], [2.226, 7.695, -10.585], [-1.991, 5.578, -10.586], [0.166, 1.546, -10.525], [-0.909, 8.716, -10.547], [1.223, 4.674, -10.322], [-4.032, 4.46, -9.685], [-0.891, 3.598, -9.66], [2.204, 2.538, -9.613], [3.342, 5.703, -9.544], [-0.075, 6.585, -9.489], [1.401, 4.759, -8.576], [1.152, 7.74, -8.151], [-1.141, 5.081, -8.12], [-1.344, 2.367, -8.095], [-1.368, 7.652, -8.105], [-3.701, 5.367, -8.011], [2.457, 7.656, -7.31], [2.466, 5.083, -7.225], [-2.446, 5.163, -7.261], [0.038, 5.052, -7.239], [-0.026, 7.726, -7.233], [-5.002, 5.182, -7.272], [-0.224, 2.509, -7.135], [-2.394, 7.648, -7.109], [2.504, 6.36, -6.352], [-2.552, 3.837, -6.351], [2.552, 3.833, -6.327], [-0.014, 8.996, -6.343], [0.002, 3.785, -6.323], [0.01, 6.38, -6.316], [-0.008, 1.281, -6.326], [-2.519, 6.404, -6.269], [-3.828, 3.845, -5.446], [1.27, 3.808, -5.412], [1.257, 6.383, -5.426], [3.796, 6.377, -5.426], [-1.304, 3.824, -5.424], [3.85, 3.864, -5.416], [-1.248, 6.385, -5.398], [-3.816, 6.39, -5.41], [-1.291, 2.547, -4.522], [1.28, 7.668, -4.521], [-3.832, 5.113, -4.52], [-1.263, 7.677, -4.512], [3.821, 5.119, -4.511], [1.268, 5.1, -4.518], [-1.275, 5.101, -4.508], [1.28, 2.549, -4.506], [5.112, 5.113, -3.615], [-0.006, 2.552, -3.612], [-2.56, 2.556, -3.616], [-2.557, 5.109, -3.613], [2.562, 2.557, -3.61], [2.542, 5.109, -3.611], [0.0, 5.104, -3.611], [0.004, 7.672, -3.615], [0.0, 1.278, -2.71], [0.0, 3.832, -2.71], [-2.555, 3.832, -2.71], [-2.555, 6.387, -2.71], [2.555, 3.832, -2.71], [2.555, 6.387, -2.71], [0.0, 6.387, -2.71], [0.0, 8.942, -2.71], [-3.832, 3.832, -1.807], [1.278, 1.278, -1.807], [3.832, 6.387, -1.807], [-1.278, 3.832, -1.807], [-1.278, 6.387, -1.807], [3.832, 3.832, -1.807], [1.278, 3.832, -1.807], [1.278, 6.387, -1.807], [-3.832, 5.11, -0.903], [1.278, 2.555, -0.903], [-1.278, 2.555, -0.903], [-1.278, 5.11, -0.903], [-1.278, 7.665, -0.903], [3.832, 5.11, -0.903], [1.278, 5.11, -0.903], [1.278, 7.665, -0.903], [-2.555, 2.555, 0.0], [-2.555, 5.11, 0.0], [5.11, 5.11, 0.0], [0.0, 2.555, 0.0], [0.0, 5.11, 0.0], [0.0, 7.665, 0.0], [2.555, 2.555, 0.0], [2.555, 5.11, 0.0], [-2.555, 3.832, 0.903], [-2.555, 6.387, 0.903], [0.0, 1.278, 0.903], [0.0, 3.832, 0.903], [0.0, 6.387, 0.903], [0.0, 8.942, 0.903], [2.555, 3.832, 0.903], [2.555, 6.387, 0.903], [3.832, 6.387, 1.807], [-1.278, 3.832, 1.807], [-3.832, 3.832, 1.807], [1.278, 1.278, 1.807], [1.278, 3.832, 1.807], [1.278, 6.387, 1.807], [-1.278, 6.387, 1.807], [3.832, 3.832, 1.807], [-1.278, 2.555, 2.71], [-1.278, 5.11, 2.71], [-3.832, 5.11, 2.71], [1.278, 2.555, 2.71], [1.278, 5.11, 2.71], [1.278, 7.665, 2.71], [-1.278, 7.665, 2.71], [3.832, 5.11, 2.71], [5.105, 5.106, 3.612], [0.001, 2.55, 3.604], [2.554, 7.671, 3.606], [-2.554, 5.117, 3.611], [2.557, 2.553, 3.612], [2.554, 5.111, 3.611], [0.004, 5.123, 3.608], [-0.001, 7.67, 3.614], [2.556, 6.397, 4.51], [-0.008, 1.272, 4.506], [0.002, 3.833, 4.503], [-2.559, 3.841, 4.513], [2.552, 3.826, 4.52], [0.007, 6.405, 4.518], [-2.548, 6.388, 4.512], [-0.005, 8.938, 4.536], [-1.266, 3.865, 5.393], [-1.278, 1.284, 5.403], [-3.837, 6.368, 5.408], [1.279, 6.405, 5.41], [1.276, 3.807, 5.408], [-3.845, 3.864, 5.432], [-1.26, 6.401, 5.434], [-1.293, 8.921, 5.441], [-1.279, 2.568, 6.302], [1.278, 5.125, 6.296], [-1.25, 5.119, 6.308], [3.826, 5.115, 6.321], [1.275, 2.497, 6.314], [-3.832, 5.132, 6.33], [1.279, 7.655, 6.358], [-1.309, 7.665, 6.383], [-2.545, 2.861, 7.038], [2.548, 5.118, 7.055], [-2.522, 5.179, 7.215], [-0.003, 2.515, 7.23], [-2.601, 7.399, 7.269], [0.0, 5.124, 7.276], [-5.092, 5.124, 7.324], [-0.04, 7.678, 7.37], [-2.454, 3.863, 8.02], [-0.122, 1.303, 8.143], [0.307, 3.772, 8.104], [-0.109, 6.376, 8.159], [0.008, 8.971, 8.186], [2.461, 4.998, 8.443], [1.819, 3.615, 8.58], [-2.053, 6.716, 9.619], [4.051, 4.666, 9.787], [-3.303, 3.661, 9.789], [-0.159, 2.51, 9.784], [0.912, 5.731, 9.822], [1.923, 3.555, 10.583], [2.916, 6.735, 10.667], [-1.145, 4.671, 10.67], [-4.172, 5.657, 10.674], [-0.128, 7.724, 10.716], [1.424, 2.075, 11.579], [2.446, 5.176, 11.65], [-1.675, 3.134, 11.606], [-0.65, 6.207, 11.644], [0.394, 9.25, 11.698], [0.388, 4.144, 12.358], [-1.673, 8.232, 12.382], [-2.666, 5.171, 12.372], [-0.633, 1.08, 12.387], [1.418, 7.203, 12.41], [2.434, 5.161, 14.188], [-1.65, 3.125, 14.198], [0.386, 9.251, 14.2], [-0.635, 6.183, 14.196], [1.411, 2.103, 14.193], [0.389, 4.142, 14.896], [1.413, 7.206, 14.905], [-1.656, 8.228, 14.893], [-2.68, 5.164, 14.902], [-0.632, 1.078, 14.896], [0.9, 5.676, 15.884], [-3.186, 3.632, 15.888], [3.965, 4.657, 15.887], [-2.175, 6.698, 15.884], [-0.121, 2.612, 15.887], [-0.126, 7.722, 16.776], [-4.211, 5.681, 16.776], [2.952, 6.697, 16.775], [1.92, 3.633, 16.77], [-1.146, 4.655, 16.777], [0.903, 5.673, 17.658], [-3.195, 3.636, 17.666], [3.971, 4.654, 17.664], [-2.166, 6.695, 17.666], [-0.12, 2.608, 17.67], [1.41, 7.21, 18.646], [-2.678, 5.167, 18.659], [-0.627, 1.082, 18.663], [-1.652, 8.235, 18.65], [0.394, 4.145, 18.654], [-0.637, 6.175, 19.346], [0.391, 9.266, 19.359], [2.438, 5.165, 19.337], [1.42, 2.102, 19.362], [-1.659, 3.118, 19.348]]}}], "notes_on_the_results": {"notes": ["the search could add or remove atoms at the chemical potentials given, as if from a reservoir, and the interface energy includes what that gained; had the two crystals been their only source, with pure elements left over, the same cells would give 5.41 J/m², or less if those elements reacted in turn"]}, "run_times": ["structure search with the learned potential PET-MAD (224 atoms): 1,614 s on 16 vCPUs (AMD EPYC).", "r²SCAN relaxation in our DFT code (224 atoms): 378 s on 16 vCPUs (AMD EPYC).", "r²SCAN single point in our DFT code (224 atoms): 1,061 s on 16 vCPUs (AMD EPYC)."]}